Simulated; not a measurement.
{"material": "amorphous HfSiO₄ on Si₃Ge", "family": "amorphous insulators on silicon, germanium and other cubic channels", "design": {"channel": "Si3Ge", "host": "Si", "guest": "Hf", "share": 0.5, "nitrogen": 0}, "what": "one periodic stack of amorphous HfSiO₄ and Si₃Ge(001), with two interfaces", "formula": "Hf20Ge24O96Si84", "method": "A stack is periodic, with two abrupt interfaces on Si₃Ge(001), and has no native oxide, interlayer, hydrogen or fixed charge. The insulator has just enough extra anions to take the electrons of the faces' cut bonds. The channel is an unstrained, ordered cell of eight atoms, and not a random alloy. The insulator was melted and quenched between the faces by the learned potential PET-MAD, with every mass set to 25 u, under restraints that keep the channel whole, its back bonds free of anions, the anions apart and the film unpolarised. Then r²SCAN relaxed it for up to about eight steps at one k-point, with the channel's inner planes held, and lined up the two sides by the potentials at their atoms. The insulator's edges are medians over 6 cells of the glass alone, which PET-MAD quenched and r²SCAN relaxed. They are from PBE0 with 1/ε∞ of exact exchange, in one snapshot of PET-MAD's zero-point and 300 K vibrations. The channel's edges are HSE06's at r²SCAN's lattice, with the valence edge raised as spin–orbit coupling raises r²SCAN's. The code is our DFT code, but for the channel's lattice and spin–orbit shift and the glass's ε∞, which are VASP's.", "check_against_measurements": {"summary": "This method failed its check, against internal photoemission from one group on 12 channels and photoemission from seven groups on silicon. Between channels, a change in the insulator's conduction edge over the channel's valence edge was 0.68 eV off (root mean square), where 0.5 was allowed and predicting no change gives 0.70. A change of insulator was 0.69 eV off for electrons, against 0.64, and 0.87 for holes, against 0.92. Without silica, both were about twice as far off as predicting no change. Against internal photoemission, the conduction edges of insulators other than silica lay 0.5 eV too low on silicon, on average, and 0.5 eV too high on germanium. Barriers for holes were 0.7 eV too high on average, and Al₂O₃'s and HfO₂'s on silicon 0.9 to 2.3 eV too high. Nine of the alloy channels weren't compared, SiGe among them. The channel's gap, which the barrier for electrons subtracts, is unchecked, as are the density, the permittivity and the bonds.", "properties": {}}, "caveats": ["The potential feels no long-range field, and it sets where the ions near the interface end up, and so the interface's dipole. Melting eight pairs again in r²SCAN moved their mean barriers by up to 0.7 eV, and the standard errors leave that out.", "A stack has a gap if r²SCAN gives it over 0.3 eV at its one k-point. The others are averaged in, and the mean is unsound if they are the majority.", "By our own rule, a cell is partly crystallised if its cations' strongest Bragg peak is over half a perfect crystal's. Glassy ones have 0.15 to 0.4 of it, and some lie between.", "The hybrid's gaps of these glasses can miss those of real films by about 2 eV either way. Silica's is 9.9 eV against a measured 8.9 (Afanas'ev and Stesmans, 2000)."], "against_photoemission": "This very pair wasn't compared. In the check's Si₀.₆Hf₀.₄O₂ on Si, the insulator's conduction edge over the channel's valence edge is 0.28 eV above one group's measured value, and the barrier for holes is 1.22 eV above one group's measured value. This design may miss by another amount.", "this_stack": {"electron_barrier_ev": 1.925, "hole_barrier_ev": 4.72, "r2scan_gap_at_one_k_point_ev": 0.724}, "mean_of_all_stacks": {"electron_barrier_ev": 2.419, "hole_barrier_ev": 4.226, "percent_with_a_gap": 80.0}, "partly_crystallised": false, "strongest_bragg_peak_of_the_cations": 0.21, "mean_atom_of_the_channel_faces": {"bonds_to_insulator_anions": 2.0, "bonds_to_insulator_cations": 0.0, "bonds_along_the_face": 0.0, "share_with_under_four_bonds": 0.062}, "largest_force_left_ev_angstrom": 0.082, "quench_ps": 13.8, "structure_from_learned_potential": {"lattice_angstrom": [[10.99, 0.0, 0.0], [0.0, 10.99, 0.0], [0.0, 0.0, 32.18]], "sites_fractional": [["Si", 0.9839, 0.9602, 0.4337], ["Si", 0.2641, 0.2828, 0.4317], ["Si", 0.0262, 0.5226, 0.4237], ["Si", 0.2227, 0.7414, 0.4292], ["Si", 0.526, 0.0148, 0.4291], ["Si", 0.7229, 0.2145, 0.4124], ["Si", 0.4774, 0.4829, 0.4293], ["Si", 0.776, 0.7538, 0.4342], ["Ge", 0.1298, 0.3756, 0.3829], ["Si", 0.3715, 0.1254, 0.3916], ["Ge", 0.1175, 0.8716, 0.3832], ["Si", 0.3753, 0.6333, 0.3885], ["Ge", 0.6157, 0.3779, 0.3832], ["Si", 0.8922, 0.1153, 0.388], ["Ge", 0.629, 0.8634, 0.3895], ["Si", 0.8767, 0.6261, 0.3856], ["Si", 0.0011, 0.2487, 0.3426], ["Ge", 0.2507, 0.0033, 0.344], ["Si", 0.9957, 0.747, 0.3405], ["Ge", 0.2564, 0.5066, 0.3415], ["Si", 0.4912, 0.2423, 0.3424], ["Ge", 0.7508, 0.997, 0.3437], ["Si", 0.5006, 0.7497, 0.3436], ["Ge", 0.7524, 0.502, 0.342], ["Si", 0.1236, 0.1264, 0.2988], ["Si", 0.3764, 0.3736, 0.2988], ["Si", 0.1236, 0.6264, 0.2988], ["Si", 0.3764, 0.8736, 0.2988], ["Si", 0.6236, 0.1264, 0.2988], ["Si", 0.8764, 0.3736, 0.2988], ["Si", 0.6236, 0.6264, 0.2988], ["Si", 0.8764, 0.8736, 0.2988], ["Si", 0.9986, 0.0014, 0.2571], ["Si", 0.2514, 0.2486, 0.2571], ["Si", 0.9986, 0.5014, 0.2571], ["Si", 0.2514, 0.7486, 0.2571], ["Si", 0.4986, 0.0014, 0.2571], ["Si", 0.7514, 0.2486, 0.2571], ["Si", 0.4986, 0.5014, 0.2571], ["Si", 0.7514, 0.7486, 0.2571], ["Ge", 0.1236, 0.3736, 0.2144], ["Si", 0.3764, 0.1264, 0.2144], ["Ge", 0.1236, 0.8736, 0.2144], ["Si", 0.3764, 0.6264, 0.2144], ["Ge", 0.6236, 0.3736, 0.2144], ["Si", 0.8764, 0.1264, 0.2144], ["Ge", 0.6236, 0.8736, 0.2144], ["Si", 0.8764, 0.6264, 0.2144], ["Si", 0.9986, 0.2486, 0.1708], ["Ge", 0.2514, 0.0014, 0.1708], ["Si", 0.9986, 0.7486, 0.1708], ["Ge", 0.2514, 0.5014, 0.1708], ["Si", 0.4986, 0.2486, 0.1708], ["Ge", 0.7514, 0.0014, 0.1708], ["Si", 0.4986, 0.7486, 0.1708], ["Ge", 0.7514, 0.5014, 0.1708], ["Si", 0.1236, 0.1264, 0.1281], ["Si", 0.3764, 0.3736, 0.1281], ["Si", 0.1236, 0.6264, 0.1281], ["Si", 0.3764, 0.8736, 0.1281], ["Si", 0.6236, 0.1264, 0.1281], ["Si", 0.8764, 0.3736, 0.1281], ["Si", 0.6236, 0.6264, 0.1281], ["Si", 0.8764, 0.8736, 0.1281], ["Si", 0.0001, 0.0015, 0.0871], ["Si", 0.2582, 0.2465, 0.087], ["Si", 0.0051, 0.4982, 0.0832], ["Si", 0.256, 0.746, 0.0864], ["Si", 0.5005, 0.9998, 0.0852], ["Si", 0.7505, 0.2525, 0.0854], ["Si", 0.5087, 0.4923, 0.0854], ["Si", 0.7589, 0.7406, 0.0862], ["Ge", 0.1398, 0.368, 0.0419], ["Si", 0.3886, 0.137, 0.042], ["Ge", 0.1268, 0.8713, 0.046], ["Si", 0.3911, 0.6278, 0.0458], ["Ge", 0.616, 0.355, 0.0377], ["Si", 0.8808, 0.1309, 0.0448], ["Ge", 0.6204, 0.8579, 0.0465], ["Si", 0.8894, 0.6291, 0.0386], ["Si", 0.0361, 0.2163, 0.0027], ["Ge", 0.2404, 0.0179, 0.0039], ["Si", 0.9855, 0.7913, 0.9972], ["Ge", 0.2828, 0.4985, 0.9995], ["Si", 0.4292, 0.2668, 0.9832], ["Ge", 0.7599, 0.9799, 0.0093], ["Si", 0.5317, 0.7169, 0.9979], ["Ge", 0.7426, 0.5091, 0.9989], ["Hf", 0.6229, 0.9908, 0.8358], ["Si", 0.4726, 0.4308, 0.5925], ["O", 0.2512, 0.5738, 0.9515], ["O", 0.284, 0.9791, 0.9503], ["O", 0.6584, 0.0863, 0.6194], ["O", 0.2265, 0.8118, 0.8893], ["Si", 0.0262, 0.2396, 0.6724], ["Hf", 0.9395, 0.7338, 0.6408], ["O", 0.4813, 0.7249, 0.7138], ["Hf", 0.9051, 0.8808, 0.7535], ["Hf", 0.3579, 0.1378, 0.91], ["O", 0.3239, 0.467, 0.82], ["Si", 0.1987, 0.6514, 0.6965], ["Hf", 0.4982, 0.533, 0.6915], ["O", 0.5506, 0.3098, 0.596], ["O", 0.0447, 0.2046, 0.723], ["O", 0.9108, 0.4473, 0.7504], ["O", 0.765, 0.1714, 0.5523], ["O", 0.7101, 0.2252, 0.8644], ["Si", 0.373, 0.6045, 0.8216], ["O", 0.0245, 0.7855, 0.7888], ["O", 0.8868, 0.2934, 0.6805], ["Si", 0.0981, 0.0036, 0.6223], ["Si", 0.6848, 0.0573, 0.5706], ["Hf", 0.4693, 0.6977, 0.5847], ["O", 0.9652, 0.3036, 0.5395], ["O", 0.412, 0.6353, 0.8687], ["O", 0.5562, 0.0461, 0.5458], ["Hf", 0.3348, 0.6971, 0.9187], ["O", 0.6311, 0.1238, 0.4366], ["Si", 0.3239, 0.0608, 0.679], ["Si", 0.1161, 0.08, 0.7416], ["O", 0.1028, 0.0828, 0.7915], ["O", 0.0478, 0.5753, 0.8176], ["O", 0.7515, 0.4135, 0.5297], ["O", 0.2474, 0.8185, 0.47], ["O", 0.5722, 0.8374, 0.8144], ["O", 0.1742, 0.2913, 0.8298], ["O", 0.2941, 0.6336, 0.5861], ["Hf", 0.1308, 0.9296, 0.917], ["O", 0.7863, 0.2248, 0.9495], ["Si", 0.1851, 0.62, 0.5507], ["O", 0.9053, 0.7457, 0.7088], ["O", 0.401, 0.1733, 0.6619], ["O", 0.6604, 0.6945, 0.5655], ["O", 0.3772, 0.3778, 0.4394], ["Hf", 0.8326, 0.5835, 0.7229], ["Hf", 0.664, 0.1251, 0.9209], ["O", 0.988, 0.9836, 0.8748], ["O", 0.1006, 0.093, 0.9836], ["O", 0.8978, 0.7248, 0.58], ["O", 0.3998, 0.2548, 0.7948], ["Hf", 0.5338, 0.2541, 0.7552], ["O", 0.4559, 0.7636, 0.9576], ["O", 0.8741, 0.7623, 0.8672], ["O", 0.4482, 0.7857, 0.6368], ["Hf", 0.6618, 0.5617, 0.5161], ["O", 0.105, 0.0023, 0.5728], ["O", 0.458, 0.8224, 0.5421], ["O", 0.0048, 0.3059, 0.9639], ["O", 0.3315, 0.3959, 0.5997], ["O", 0.8536, 0.5295, 0.6623], ["O", 0.5513, 0.5222, 0.4698], ["O", 0.2335, 0.0098, 0.6438], ["O", 0.2598, 0.6927, 0.8062], ["Si", 0.8073, 0.3919, 0.6508], ["O", 0.6094, 0.1317, 0.7085], ["O", 0.8304, 0.3533, 0.6039], ["O", 0.8018, 0.4593, 0.8437], ["O", 0.8258, 0.0813, 0.7418], ["Hf", 0.6015, 0.7316, 0.7651], ["O", 0.6536, 0.5827, 0.7219], ["O", 0.0978, 0.5163, 0.576], ["O", 0.6716, 0.0089, 0.9652], ["Hf", 0.1969, 0.4808, 0.6274], ["O", 0.0631, 0.7996, 0.9541], ["O", 0.3009, 0.2257, 0.9603], ["O", 0.5169, 0.2097, 0.9457], ["O", 0.2609, 0.7835, 0.6929], ["O", 0.6713, 0.3668, 0.6671], ["Hf", 0.8654, 0.2738, 0.7534], ["O", 0.638, 0.6257, 0.9811], ["Si", 0.1227, 0.6731, 0.7892], ["Si", 0.6841, 0.0392, 0.7393], ["Hf", 0.0962, 0.3923, 0.5101], ["Hf", 0.0671, 0.1609, 0.8444], ["O", 0.2141, 0.5337, 0.5112], ["Hf", 0.164, 0.9206, 0.5196], ["Si", 0.3187, 0.3241, 0.83], ["O", 0.1371, 0.626, 0.7409], ["O", 0.8715, 0.8661, 0.4433], ["Si", 0.8202, 0.3148, 0.8526], ["O", 0.4741, 0.3717, 0.7143], ["O", 0.1235, 0.6305, 0.434], ["O", 0.6956, 0.8917, 0.7372], ["O", 0.7616, 0.7873, 0.6365], ["O", 0.9883, 0.4583, 0.4674], ["O", 0.1124, 0.3464, 0.6562], ["O", 0.2502, 0.0941, 0.7219], ["Si", 0.8802, 0.3316, 0.9395], ["O", 0.0278, 0.1241, 0.6425], ["O", 0.1908, 0.0928, 0.8849], ["Si", 0.457, 0.9596, 0.5226], ["O", 0.1896, 0.2752, 0.4754], ["O", 0.3201, 0.0082, 0.5252], ["O", 0.742, 0.6812, 0.4764], ["O", 0.906, 0.2473, 0.8154], ["O", 0.7509, 0.9244, 0.5664], ["O", 0.0418, 0.9632, 0.7263], ["Si", 0.866, 0.9085, 0.8605], ["Si", 0.4034, 0.8145, 0.6831], ["O", 0.8264, 0.9377, 0.8121], ["O", 0.8205, 0.4625, 0.9502], ["O", 0.1006, 0.6275, 0.659], ["O", 0.9244, 0.3096, 0.89], ["O", 0.0276, 0.8842, 0.6391], ["O", 0.6065, 0.0808, 0.7815], ["O", 0.419, 0.4137, 0.985], ["O", 0.1347, 0.7529, 0.5417], ["O", 0.5047, 0.5219, 0.5533], ["O", 0.8708, 0.8787, 0.9874], ["O", 0.6977, 0.3145, 0.7661], ["O", 0.7842, 0.68, 0.7806], ["O", 0.5136, 0.0535, 0.8809], ["O", 0.0525, 0.993, 0.476], ["Hf", 0.5717, 0.2138, 0.6483], ["O", 0.3696, 0.281, 0.8744], ["Si", 0.7648, 0.7876, 0.5858], ["O", 0.4212, 0.956, 0.6935], ["Si", 0.8261, 0.3071, 0.5553], ["O", 0.7478, 0.9736, 0.8832], ["O", 0.3037, 0.5511, 0.6821], ["Hf", 0.8798, 0.6177, 0.8302], ["O", 0.5071, 0.5339, 0.6297], ["O", 0.4865, 0.6145, 0.7896], ["O", 0.4964, 0.9562, 0.4736]]}, "structure_after_r2scan": {"lattice_angstrom": [[10.99, 0.0, 0.0], [0.0, 10.99, 0.0], [0.0, 0.0, 32.18]], "sites_fractional": [["Si", 0.9709, 0.9651, 0.4305], ["Si", 0.2595, 0.282, 0.4285], ["Si", 0.0215, 0.5247, 0.4202], ["Si", 0.2144, 0.7383, 0.4291], ["Si", 0.5195, 0.0153, 0.4287], ["Si", 0.7134, 0.2134, 0.413], ["Si", 0.467, 0.4825, 0.4272], ["Si", 0.7685, 0.7571, 0.4325], ["Ge", 0.1266, 0.3776, 0.3808], ["Si", 0.3684, 0.1255, 0.3908], ["Ge", 0.1115, 0.8712, 0.3838], ["Si", 0.3694, 0.6352, 0.3884], ["Ge", 0.6124, 0.3793, 0.384], ["Si", 0.8843, 0.12, 0.3872], ["Ge", 0.6223, 0.8649, 0.389], ["Si", 0.872, 0.6303, 0.3847], ["Si", 0.999, 0.2481, 0.3415], ["Ge", 0.2482, 0.0009, 0.3435], ["Si", 0.9944, 0.747, 0.3397], ["Ge", 0.2564, 0.5076, 0.3405], ["Si", 0.4907, 0.2417, 0.342], ["Ge", 0.7474, 0.9961, 0.3431], ["Si", 0.4974, 0.7479, 0.3429], ["Ge", 0.7506, 0.501, 0.3417], ["Si", 0.1236, 0.1264, 0.2988], ["Si", 0.3764, 0.3736, 0.2988], ["Si", 0.1236, 0.6264, 0.2988], ["Si", 0.3764, 0.8736, 0.2988], ["Si", 0.6236, 0.1264, 0.2988], ["Si", 0.8764, 0.3736, 0.2988], ["Si", 0.6236, 0.6264, 0.2988], ["Si", 0.8764, 0.8736, 0.2988], ["Si", 0.9986, 0.0014, 0.2571], ["Si", 0.2514, 0.2486, 0.2571], ["Si", 0.9986, 0.5014, 0.2571], ["Si", 0.2514, 0.7486, 0.2571], ["Si", 0.4986, 0.0014, 0.2571], ["Si", 0.7514, 0.2486, 0.2571], ["Si", 0.4986, 0.5014, 0.2571], ["Si", 0.7514, 0.7486, 0.2571], ["Ge", 0.1236, 0.3736, 0.2144], ["Si", 0.3764, 0.1264, 0.2144], ["Ge", 0.1236, 0.8736, 0.2144], ["Si", 0.3764, 0.6264, 0.2144], ["Ge", 0.6236, 0.3736, 0.2144], ["Si", 0.8764, 0.1264, 0.2144], ["Ge", 0.6236, 0.8736, 0.2144], ["Si", 0.8764, 0.6264, 0.2144], ["Si", 0.9986, 0.2486, 0.1708], ["Ge", 0.2514, 0.0014, 0.1708], ["Si", 0.9986, 0.7486, 0.1708], ["Ge", 0.2514, 0.5014, 0.1708], ["Si", 0.4986, 0.2486, 0.1708], ["Ge", 0.7514, 0.0014, 0.1708], ["Si", 0.4986, 0.7486, 0.1708], ["Ge", 0.7514, 0.5014, 0.1708], ["Si", 0.1236, 0.1264, 0.1281], ["Si", 0.3764, 0.3736, 0.1281], ["Si", 0.1236, 0.6264, 0.1281], ["Si", 0.3764, 0.8736, 0.1281], ["Si", 0.6236, 0.1264, 0.1281], ["Si", 0.8764, 0.3736, 0.1281], ["Si", 0.6236, 0.6264, 0.1281], ["Si", 0.8764, 0.8736, 0.1281], ["Si", 0.9994, 0.0021, 0.087], ["Si", 0.2529, 0.2502, 0.0866], ["Si", 0.0015, 0.5001, 0.0833], ["Si", 0.2539, 0.7476, 0.0868], ["Si", 0.4975, 0.0013, 0.0853], ["Si", 0.7472, 0.2555, 0.0858], ["Si", 0.508, 0.4916, 0.0854], ["Si", 0.7551, 0.7431, 0.0861], ["Ge", 0.1302, 0.3688, 0.0406], ["Si", 0.3798, 0.1357, 0.042], ["Ge", 0.1236, 0.8696, 0.0454], ["Si", 0.3857, 0.626, 0.0469], ["Ge", 0.6116, 0.3522, 0.0364], ["Si", 0.8744, 0.1315, 0.0458], ["Ge", 0.6139, 0.8589, 0.046], ["Si", 0.8836, 0.6296, 0.0385], ["Si", 0.023, 0.2168, 0.0021], ["Ge", 0.2301, 0.0199, 0.0039], ["Si", 0.9778, 0.7914, 0.9987], ["Ge", 0.2752, 0.4991, 0.001], ["Si", 0.4142, 0.2646, 0.9844], ["Ge", 0.7547, 0.9821, 0.0103], ["Si", 0.5227, 0.7151, 0.9992], ["Ge", 0.7364, 0.51, 1.0], ["Hf", 0.603, 0.0041, 0.8343], ["Si", 0.4375, 0.4413, 0.5898], ["O", 0.2389, 0.5787, 0.9538], ["O", 0.2688, 0.9825, 0.9494], ["O", 0.6311, 0.0994, 0.6167], ["O", 0.2096, 0.8176, 0.8905], ["Si", 0.9971, 0.2387, 0.6678], ["Hf", 0.9232, 0.7184, 0.63], ["O", 0.4541, 0.7296, 0.7137], ["Hf", 0.8826, 0.8845, 0.7504], ["Hf", 0.3367, 0.1421, 0.91], ["O", 0.2988, 0.475, 0.8218], ["Si", 0.175, 0.6549, 0.7003], ["Hf", 0.4751, 0.539, 0.6888], ["O", 0.5127, 0.3184, 0.5936], ["O", 0.0191, 0.2093, 0.7188], ["O", 0.8852, 0.4524, 0.7464], ["O", 0.7332, 0.1797, 0.5481], ["O", 0.6917, 0.2126, 0.8601], ["Si", 0.3482, 0.6126, 0.8242], ["O", 0.0072, 0.7971, 0.7858], ["O", 0.8578, 0.2928, 0.6763], ["Si", 0.0747, 0.9992, 0.6187], ["Si", 0.6549, 0.0673, 0.5681], ["Hf", 0.4324, 0.7067, 0.5821], ["O", 0.9356, 0.303, 0.5355], ["O", 0.3922, 0.6401, 0.871], ["O", 0.5257, 0.0568, 0.5444], ["Hf", 0.3179, 0.7045, 0.9214], ["O", 0.6264, 0.1211, 0.4384], ["Si", 0.297, 0.0626, 0.6763], ["Si", 0.0892, 0.0847, 0.738], ["O", 0.0759, 0.0872, 0.7879], ["O", 0.0148, 0.5857, 0.8179], ["O", 0.7254, 0.4236, 0.5277], ["O", 0.2357, 0.8192, 0.4698], ["O", 0.5517, 0.8509, 0.8119], ["O", 0.1553, 0.2902, 0.827], ["O", 0.2568, 0.645, 0.5851], ["Hf", 0.111, 0.9332, 0.9173], ["O", 0.762, 0.2306, 0.946], ["Si", 0.1329, 0.6348, 0.5555], ["O", 0.8804, 0.7503, 0.7073], ["O", 0.3707, 0.1765, 0.6587], ["O", 0.6231, 0.7085, 0.563], ["O", 0.3675, 0.3795, 0.4404], ["Hf", 0.8079, 0.5903, 0.7189], ["Hf", 0.6443, 0.1208, 0.9211], ["O", 0.9664, 0.9816, 0.873], ["O", 0.0882, 0.0922, 0.9842], ["O", 0.862, 0.7288, 0.5703], ["O", 0.3833, 0.2689, 0.7938], ["Hf", 0.5119, 0.26, 0.7526], ["O", 0.4455, 0.7643, 0.9591], ["O", 0.8457, 0.7627, 0.8644], ["O", 0.4175, 0.7856, 0.6364], ["Hf", 0.6389, 0.5745, 0.5142], ["O", 0.0891, 0.007, 0.5695], ["O", 0.4168, 0.839, 0.5428], ["O", 0.9861, 0.2976, 0.9617], ["O", 0.2958, 0.4118, 0.5994], ["O", 0.8281, 0.531, 0.6584], ["O", 0.5326, 0.5302, 0.4688], ["O", 0.2075, 0.0055, 0.6421], ["O", 0.2324, 0.701, 0.8118], ["Si", 0.7807, 0.394, 0.6472], ["O", 0.5822, 0.1376, 0.7051], ["O", 0.8048, 0.355, 0.6004], ["O", 0.7718, 0.453, 0.8423], ["O", 0.7987, 0.0887, 0.7388], ["Hf", 0.5766, 0.7381, 0.7646], ["O", 0.6283, 0.5898, 0.719], ["O", 0.04, 0.5828, 0.5928], ["O", 0.6677, 0.009, 0.9652], ["Hf", 0.165, 0.4944, 0.6304], ["O", 0.0519, 0.8, 0.9546], ["O", 0.2841, 0.2295, 0.9604], ["O", 0.4983, 0.2035, 0.9465], ["O", 0.2344, 0.7877, 0.6946], ["O", 0.6438, 0.3742, 0.6633], ["Hf", 0.8436, 0.2784, 0.7508], ["O", 0.6283, 0.6238, 0.9822], ["Si", 0.0987, 0.6816, 0.7916], ["Si", 0.6576, 0.0446, 0.736], ["Hf", 0.0661, 0.373, 0.5022], ["Hf", 0.0475, 0.1615, 0.8422], ["O", 0.1448, 0.5172, 0.5253], ["Hf", 0.1467, 0.9286, 0.5148], ["Si", 0.298, 0.3307, 0.8296], ["O", 0.1281, 0.6238, 0.7459], ["O", 0.8629, 0.8689, 0.4434], ["Si", 0.7982, 0.3094, 0.8503], ["O", 0.4516, 0.3766, 0.7106], ["O", 0.1216, 0.6224, 0.4382], ["O", 0.6689, 0.897, 0.7347], ["O", 0.7473, 0.7825, 0.6324], ["O", 0.9676, 0.4491, 0.4602], ["O", 0.0801, 0.3485, 0.6514], ["O", 0.2245, 0.0979, 0.7193], ["Si", 0.8627, 0.332, 0.9377], ["O", 0.0018, 0.1189, 0.6397], ["O", 0.1686, 0.0965, 0.8838], ["Si", 0.4303, 0.9707, 0.5195], ["O", 0.1791, 0.2666, 0.471], ["O", 0.2972, 0.0281, 0.5173], ["O", 0.7272, 0.6867, 0.475], ["O", 0.8858, 0.2506, 0.8123], ["O", 0.7208, 0.9348, 0.5655], ["O", 0.0147, 0.9695, 0.7217], ["Si", 0.8429, 0.9096, 0.858], ["Si", 0.3758, 0.8177, 0.6828], ["O", 0.8047, 0.9427, 0.8098], ["O", 0.8109, 0.4646, 0.9499], ["O", 0.0685, 0.6275, 0.6673], ["O", 0.9034, 0.3075, 0.8876], ["O", 0.008, 0.8733, 0.6317], ["O", 0.5808, 0.0875, 0.7782], ["O", 0.4072, 0.4122, 0.9849], ["O", 0.1013, 0.7633, 0.537], ["O", 0.4705, 0.5331, 0.5511], ["O", 0.8665, 0.8828, 0.9886], ["O", 0.6752, 0.3196, 0.763], ["O", 0.7575, 0.6793, 0.7794], ["O", 0.4918, 0.0575, 0.8797], ["O", 0.0365, 0.0045, 0.4733], ["Hf", 0.5401, 0.2229, 0.6454], ["O", 0.3471, 0.2851, 0.8738], ["Si", 0.7351, 0.7952, 0.5821], ["O", 0.3954, 0.9601, 0.6918], ["Si", 0.7967, 0.3133, 0.5517], ["O", 0.7248, 0.9716, 0.8816], ["O", 0.2777, 0.5556, 0.6822], ["Hf", 0.8453, 0.6147, 0.8297], ["O", 0.4777, 0.5415, 0.6273], ["O", 0.4597, 0.6266, 0.7912], ["O", 0.4864, 0.9535, 0.4728]]}, "definitions": "The barrier for holes is the channel's valence edge less the insulator's, and that for electrons is the insulator's conduction edge less the channel's. By our own rule, the glass's valence edge passes over one filled level for every 20 anions, which in oxides usually puts it 0.2 to 0.7 eV under the highest, and with nitrogen can put it further. Its conduction edge passes over up to as many empty levels that are spread over fewer than ten atoms.", "run_times": ["r²SCAN and HSE06 on the channel's crystal in our DFT code (8 atoms): 120 s on 16 vCPUs (Intel Xeon).", "melt, quench and vibrations of the glass with PET-MAD, 6 runs (108 atoms): 848 to 2,033 s each on 4 vCPUs (AMD EPYC, Intel Xeon).", "r²SCAN relaxation of the glass in our DFT code, 6 runs (108 atoms): 125 to 521 s each on 16 vCPUs (AMD EPYC, Intel Xeon).", "levels of the glass in our DFT code, once with HSE06 and twice with dielectric-dependent PBE0, 6 runs (108 atoms): 339 to 556 s each on 16 vCPUs (AMD EPYC).", "melt and quench of the insulator on the channel with PET-MAD, 10 runs (224 atoms): 1,033 to 1,814 s each on 16 vCPUs (AMD EPYC).", "r²SCAN relaxation of the stack in our DFT code, 10 runs (224 atoms): 149 to 433 s each on 16 vCPUs (AMD EPYC, Intel Xeon)."]}